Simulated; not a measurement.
{"material": "Ni₂Ge on ZnS(110)", "family": "semiconductors under one contact", "design": {"semiconductor": "ZnS", "face": "(110)", "contact": "Ni2Ge"}, "name": "Ni₂Ge on ZnS(110)", "semiconductor": "ZnS", "semiconductor_face": "(110)", "contact": "Ni2Ge", "contact_structure": "Co₂Si type", "contact_space_group": "Pnma", "spin": "none, so any magnetic order is left out", "terminating_element": null, "segregated_element": null, "method": "Periodic cells of alternating semiconductor and contact, each with two interfaces and its own orientation of the contact, which takes the strain. The learned potential PET-MAD chose each cell's endings and arrangement. Our DFT code then relaxed all but the semiconductor's middle in r²SCAN (PAW, 480 eV). A barrier joins r²SCAN's Fermi level to the bulk's HSE06 band edges through the electrostatic potential in that middle, with spin–orbit coupling in the valence edge. It and the interface energy are means of the cell's two interfaces. The interface energy is against the bulk semiconductor and the strained contact, whose strain energy is the learned potential's, at the chemical potentials given, which are in the middle of any range that is left free, and against the pure element for any added atoms. That with no reservoir has each cell at the potentials that favour it least, of those that the two crystals allow. A relaxation has settled once its forces are under 0.12 eV/Å and the next step promises under 0.03 eV, or once they are under 0.35 eV/Å and two steps have gained under 0.03 eV.", "check_against_measurements": {"summary": "The calculated electron barriers were compared with 84 published values, for cleanly laid metals and a few silicides on 16 semiconductors, and their difference between two semiconductors under one contact was 0.42 eV off (root mean square), or 0.38 eV without two partly finished cases. Diamond, SiC, GaN and ZnO were then set aside, as their barriers had been 0.6 to 1.2 eV off in separate checks of changing the contact, and on the other eleven it was 0.30 eV off, against 0.58 eV for predicting none, with barriers that were 0.16 eV too low on average, and nearly 0.4 eV on ZnS, ZnTe and CdTe. The difference between two contacts on one III–V crystal was worse than predicting none, and so was that between two nitrides or other such compounds on Si or Ge. On Ge, counting a later comparison, six of the seven contacts that were calculated under 0.35 eV measure 0.49 to 0.60. The ordered alloys, InAs, GaSb, AlSb, AlP, BP, BAs, BeTe, CdSe, the polar faces of CdS, compound contacts on any of these but Si and Ge, hole barriers, interface energies and the effect of changing the face are unchecked.", "properties": {"electron barrier": {"bar": "missed, with an error in a change of 0.42 eV, against a bar of 0.40 and 1.50 for predicting no change, once two partly finished cases are counted", "least_change_taken_as_resolved": "0.45 eV"}}, "failed": {"a barrier's change between two contacts on one III–V crystal": "an error in a change of 0.22 eV, against a bar of 0.40 and 0.17 for predicting no change", "a barrier's change between two nitrides or other such compounds on Si or Ge": "an error in a change of 0.36 eV, against a bar of 0.40 and 0.26 for predicting no change"}}, "notes": ["every interface is clean and at 0 K; the search lets the outer 3 to 4 Å of each crystal mix, which for a reactive metal can take up most or all of the contact, as that may be only 11 Å thick", "the search is short and can miss the lowest arrangement, and the barriers have no image lowering or band bending", "the k-mesh is shifted to leave out the zone's centre, so states at a band's very edge aren't sampled; a negative barrier means that the Fermi level lies in the band, and its size is rough", "VASP supplied the band edges' small steps from the k-mesh to the true extrema, and the spin–orbit shift"], "electron_barrier_eV": 1.45, "hole_barrier_eV": 1.91, "hse06_band_gap_eV": 3.36, "interface_energy_J_per_m2": 1.27, "interface_energy_with_no_reservoir_J_per_m2": 1.46, "values_are": "means over the cells", "cells_without_a_result": 0, "barrier_standard_error_eV": 0.11, "barrier_standard_error_is": "from these cells' scatter", "chemical_potentials_against_the_elements_eV": {"Zn": -0.98, "S": -0.98, "Ni": -0.19, "Ge": -0.39}, "cells": [{"contact_face": "(001)", "contact_strains_percent": [5.7, 0.6], "area_angstrom2": 41.1, "formula": "Ge20Ni36S30Zn30", "electron_barrier_eV": 1.77, "hole_barrier_eV": 1.59, "interface_energy_J_per_m2": 1.09, "k_mesh": [4, 4, 1], "largest_force_eV_per_angstrom": 0.037, "relaxation_settled": true, "thickest_mixed_layer_angstrom": 0.0, "contact_atoms": 56, "contact_atoms_over_3.6_angstrom_from_the_semiconductors": 44, "structure_from_the_learned_potential": {"lattice_angstrom": [[3.81, 5.388, 0.0], [-3.81, 5.388, 0.0], [0.003, -2.733, 45.905]], "species": ["Ni", "Ni", "Ni", "Ni", "Ge", "Ge", "Ni", "Ni", "Ni", "Ni", "Ge", "Ge", "S", "S", "Zn", "Zn", "Zn", "Zn", "S", "S", "S", "S", "Zn", "Zn", "Zn", "Zn", "S", "S", "S", "S", "Zn", "Zn", "S", "S", "Zn", "Zn", "S", "S", "Zn", "Zn", "S", "S", "Zn", "Zn", "S", "S", "Zn", "Zn", "S", "S", "Zn", "Zn", "S", "S", "Zn", "Zn", "S", "S", "Zn", "Zn", "Zn", "Zn", "S", "S", "S", "S", "Zn", "Zn", "Zn", "Zn", "S", "S", "Ge", "Ge", "Ni", "Ni", "Ni", "Ni", "Ge", "Ge", "Ni", "Ni", "Ni", "Ni", "Ge", "Ge", "Ni", "Ni", "Ni", "Ni", "Ge", "Ge", "Ni", "Ni", "Ni", "Ni", "Ge", "Ge", "Ni", "Ni", "Ni", "Ni", "Ge", "Ge", "Ni", "Ni", "Ni", "Ni", "Ge", "Ge", "Ni", "Ni", "Ni", "Ni", "Ge", "Ge"], "cartesian_positions_angstrom": [[1.906, 6.726, -18.063], [-1.904, 6.726, -18.062], [0.002, 3.062, -17.307], [0.002, 8.45, -17.307], [0.002, 6.179, -16.681], [0.002, 0.792, -16.681], [1.909, 4.709, -16.494], [-1.901, 4.709, -16.493], [1.905, 7.596, -15.596], [-1.905, 7.597, -15.596], [0.003, 3.773, -15.124], [0.002, 9.161, -15.124], [-1.904, 6.782, -13.464], [1.907, 6.782, -13.465], [0.002, 10.807, -13.256], [0.002, 5.419, -13.256], [-1.905, 8.081, -11.507], [1.906, 8.081, -11.508], [0.002, 9.43, -11.393], [0.001, 4.042, -11.393], [-1.903, 6.748, -9.566], [1.906, 6.749, -9.567], [0.001, 10.787, -9.502], [0.002, 5.398, -9.501], [1.906, 8.086, -7.642], [-1.904, 8.086, -7.643], [0.001, 9.435, -7.612], [0.0, 4.047, -7.611], [-1.905, 6.742, -5.724], [1.906, 6.742, -5.724], [-3.809, 5.392, -5.708], [0.0, 5.393, -5.707], [0.0, 9.429, -3.81], [0.0, 4.041, -3.81], [1.905, 2.694, -3.81], [1.905, 8.082, -3.81], [-1.905, 6.735, -1.905], [1.905, 6.735, -1.905], [0.0, 0.0, -1.905], [0.0, 5.388, -1.905], [0.0, 9.429, 0.0], [0.0, 4.041, 0.0], [-1.905, 8.082, 0.0], [-1.905, 2.694, 0.0], [-1.905, 6.735, 1.905], [1.905, 6.735, 1.905], [-3.81, 5.388, 1.905], [0.0, 5.388, 1.905], [0.0, 9.429, 3.81], [0.0, 4.041, 3.81], [1.905, 2.694, 3.81], [-1.905, 2.694, 3.81], [-1.904, 6.74, 5.721], [1.906, 6.74, 5.721], [-3.808, 5.39, 5.71], [0.002, 5.39, 5.71], [0.002, 4.041, 7.608], [0.002, 9.428, 7.608], [-1.903, 8.08, 7.642], [1.907, 8.081, 7.642], [0.003, 5.389, 9.501], [0.004, 10.778, 9.501], [-1.901, 6.739, 9.563], [1.908, 6.739, 9.562], [0.005, 4.03, 11.391], [0.005, 9.418, 11.39], [-1.9, 8.07, 11.505], [1.91, 8.07, 11.504], [0.005, 5.408, 13.251], [0.004, 10.796, 13.25], [-1.9, 6.769, 13.46], [1.91, 6.769, 13.46], [0.01, 3.756, 15.116], [0.01, 9.144, 15.116], [1.913, 7.577, 15.59], [-1.897, 7.576, 15.59], [1.913, 4.686, 16.483], [-1.897, 4.687, 16.484], [0.007, 6.155, 16.677], [0.007, 0.767, 16.677], [0.006, 8.426, 17.297], [0.006, 3.038, 17.297], [1.911, 6.698, 18.056], [-1.899, 6.698, 18.056], [-1.898, 3.598, 18.554], [1.912, 3.598, 18.554], [0.006, 5.107, 19.029], [0.006, 10.495, 19.029], [0.005, 2.366, 19.797], [0.005, 7.754, 19.797], [-1.899, 6.315, 20.349], [1.911, 6.315, 20.349], [-1.899, 4.0, 20.81], [1.911, 4.0, 20.81], [0.006, 5.711, 21.594], [0.006, 0.323, 21.594], [0.007, 3.372, 22.014], [0.007, 8.76, 22.014], [-1.898, 7.323, 22.592], [1.912, 7.323, 22.592], [-1.899, 4.626, 23.307], [1.911, 4.626, 23.307], [0.006, 6.062, 23.884], [0.006, 0.674, 23.884], [0.006, 3.013, 24.302], [0.006, 8.4, 24.302], [-1.899, 6.686, 25.087], [1.911, 6.686, 25.087], [-1.899, 3.611, 25.549], [1.911, 3.611, 25.549], [0.006, 5.049, 26.098], [0.006, 10.437, 26.098], [0.004, 2.403, 26.869], [0.004, 7.791, 26.869], [-1.9, 6.28, 27.341], [1.91, 6.281, 27.341]]}, "structure_relaxed_in_r2scan": {"lattice_angstrom": [[3.81, 5.388, 0.0], [-3.81, 5.388, 0.0], [0.001, -2.709, 45.87]], "species": ["Ni", "Ni", "Ni", "Ni", "Ge", "Ge", "Ni", "Ni", "Ni", "Ni", "Ge", "Ge", "S", "S", "Zn", "Zn", "Zn", "Zn", "S", "S", "S", "S", "Zn", "Zn", "Zn", "Zn", "S", "S", "S", "S", "Zn", "Zn", "S", "S", "Zn", "Zn", "S", "S", "Zn", "Zn", "S", "S", "Zn", "Zn", "S", "S", "Zn", "Zn", "S", "S", "Zn", "Zn", "S", "S", "Zn", "Zn", "S", "S", "Zn", "Zn", "Zn", "Zn", "S", "S", "S", "S", "Zn", "Zn", "Zn", "Zn", "S", "S", "Ge", "Ge", "Ni", "Ni", "Ni", "Ni", "Ge", "Ge", "Ni", "Ni", "Ni", "Ni", "Ge", "Ge", "Ni", "Ni", "Ni", "Ni", "Ge", "Ge", "Ni", "Ni", "Ni", "Ni", "Ge", "Ge", "Ni", "Ni", "Ni", "Ni", "Ge", "Ge", "Ni", "Ni", "Ni", "Ni", "Ge", "Ge", "Ni", "Ni", "Ni", "Ni", "Ge", "Ge"], "cartesian_positions_angstrom": [[1.907, 6.696, -18.032], [-1.902, 6.696, -18.032], [0.002, 3.013, -17.318], [0.002, 8.401, -17.318], [0.003, 6.128, -16.698], [0.003, 0.74, -16.698], [1.908, 4.642, -16.537], [-1.902, 4.642, -16.536], [1.907, 7.624, -15.573], [-1.903, 7.624, -15.573], [0.003, 3.805, -15.144], [0.003, 9.193, -15.144], [-1.903, 6.797, -13.459], [1.907, 6.797, -13.459], [0.002, 10.822, -13.248], [0.002, 5.434, -13.248], [-1.903, 8.098, -11.504], [1.907, 8.098, -11.504], [0.002, 9.445, -11.381], [0.002, 4.057, -11.381], [-1.904, 6.759, -9.562], [1.906, 6.759, -9.562], [0.001, 10.801, -9.494], [0.002, 5.412, -9.494], [1.906, 8.088, -7.642], [-1.904, 8.088, -7.642], [0.001, 9.439, -7.611], [0.001, 4.051, -7.611], [-1.904, 6.745, -5.725], [1.905, 6.745, -5.725], [-3.809, 5.394, -5.709], [0.0, 5.395, -5.708], [0.0, 9.429, -3.81], [0.0, 4.041, -3.81], [1.905, 2.694, -3.81], [1.905, 8.082, -3.81], [-1.905, 6.735, -1.905], [1.905, 6.735, -1.905], [0.0, 0.0, -1.905], [0.0, 5.388, -1.905], [0.0, 9.429, 0.0], [0.0, 4.041, 0.0], [-1.905, 8.082, 0.0], [-1.905, 2.694, 0.0], [-1.905, 6.735, 1.905], [1.905, 6.735, 1.905], [-3.81, 5.388, 1.905], [0.0, 5.388, 1.905], [0.0, 9.429, 3.81], [0.0, 4.041, 3.81], [1.905, 2.694, 3.81], [-1.905, 2.694, 3.81], [-1.904, 6.742, 5.724], [1.906, 6.742, 5.724], [-3.809, 5.392, 5.71], [0.001, 5.392, 5.71], [0.001, 4.046, 7.611], [0.001, 9.434, 7.611], [-1.904, 8.083, 7.642], [1.906, 8.083, 7.642], [0.002, 5.405, 9.495], [0.002, 10.793, 9.495], [-1.903, 6.752, 9.562], [1.907, 6.752, 9.562], [0.002, 4.047, 11.381], [0.002, 9.435, 11.381], [-1.903, 8.088, 11.505], [1.907, 8.088, 11.505], [0.002, 5.422, 13.25], [0.002, 10.809, 13.249], [-1.902, 6.785, 13.46], [1.908, 6.785, 13.46], [0.004, 3.791, 15.146], [0.004, 9.179, 15.146], [1.908, 7.609, 15.576], [-1.901, 7.609, 15.576], [1.909, 4.627, 16.54], [-1.901, 4.627, 16.54], [0.004, 6.113, 16.703], [0.004, 0.725, 16.703], [0.004, 8.387, 17.323], [0.004, 2.999, 17.323], [1.909, 6.681, 18.037], [-1.901, 6.682, 18.037], [-1.901, 3.559, 18.591], [1.909, 3.559, 18.591], [0.003, 5.084, 19.018], [0.004, 10.472, 19.018], [0.004, 2.37, 19.852], [0.004, 7.758, 19.852], [-1.901, 6.302, 20.32], [1.908, 6.302, 20.32], [-1.902, 4.008, 20.827], [1.908, 4.008, 20.827], [0.004, 5.717, 21.576], [0.004, 0.329, 21.576], [0.003, 3.394, 22.03], [0.003, 8.782, 22.03], [-1.902, 7.328, 22.517], [1.908, 7.328, 22.517], [-1.902, 4.632, 23.363], [1.908, 4.632, 23.363], [0.003, 6.086, 23.849], [0.003, 0.698, 23.849], [0.003, 3.02, 24.302], [0.003, 8.407, 24.302], [-1.902, 6.699, 25.051], [1.908, 6.699, 25.051], [-1.902, 3.604, 25.557], [1.908, 3.604, 25.557], [0.002, 5.06, 26.026], [0.002, 10.448, 26.026], [0.003, 2.387, 26.86], [0.003, 7.775, 26.86], [-1.902, 6.25, 27.285], [1.908, 6.25, 27.285]]}}, {"contact_face": "(011)", "contact_strains_percent": [5.7, -6.2], "area_angstrom2": 41.1, "formula": "Ge16Ni34S28Zn27", "electron_barrier_eV": 1.24, "hole_barrier_eV": 2.12, "interface_energy_J_per_m2": 1.17, "rough_electron_barriers_at_the_semiconductors_upper_and_lower_faces_from_the_field_in_its_middle_eV": [1.02, 1.45], "k_mesh": [6, 4, 1], "largest_force_eV_per_angstrom": 0.081, "relaxation_settled": true, "thickest_mixed_layer_angstrom": 0.0, "contact_atoms": 50, "contact_atoms_over_3.6_angstrom_from_the_semiconductors": 35, "structure_from_the_learned_potential": {"lattice_angstrom": [[0.0, 5.388, 0.0], [-7.62, 0.0, 0.0], [2.242, -0.052, 40.939]], "species": ["Ni", "Ni", "Ge", "Ge", "Ge", "Ge", "Ni", "Ni", "Ni", "Ni", "Ni", "S", "S", "Zn", "S", "Zn", "Zn", "S", "S", "S", "Zn", "Zn", "Zn", "Zn", "S", "S", "S", "S", "Zn", "Zn", "S", "S", "Zn", "Zn", "S", "S", "Zn", "Zn", "S", "S", "Zn", "Zn", "S", "S", "Zn", "Zn", "S", "S", "Zn", "Zn", "S", "S", "Zn", "Zn", "S", "S", "Zn", "Zn", "Zn", "Zn", "S", "S", "S", "S", "Zn", "Zn", "Ni", "Ni", "Ni", "Ni", "Ge", "Ge", "Ni", "Ge", "Ge", "Ni", "Ni", "Ni", "Ni", "Ni", "Ni", "Ni", "Ni", "Ge", "Ge", "Ge", "Ge", "Ni", "Ni", "Ni", "Ni", "Ni", "Ni", "Ni", "Ni", "Ge", "Ge", "Ge", "Ge", "Ni", "Ni", "Ni", "Ni", "Ni", "Ni"], "cartesian_positions_angstrom": [[-5.418, 4.462, -16.764], [-1.676, 3.581, -16.729], [-1.262, 1.307, -16.592], [-5.02, 1.376, -16.592], [-7.355, 3.932, -15.514], [-3.56, 4.132, -15.401], [-6.92, 0.878, -15.383], [-3.115, 1.794, -15.251], [-5.434, 2.864, -14.836], [-1.593, 5.209, -14.827], [-3.764, 5.496, -13.426], [-5.647, 1.311, -13.31], [-1.998, 1.391, -13.306], [-7.578, 5.44, -13.082], [-3.822, 4.129, -11.579], [-5.659, 2.735, -11.411], [-1.983, 2.77, -11.359], [0.002, 4.004, -11.35], [-5.701, 1.352, -9.536], [-1.916, 1.348, -9.531], [-3.813, 5.362, -9.587], [-7.613, 5.41, -9.475], [-5.705, 2.694, -7.618], [-1.912, 2.693, -7.612], [-3.808, 4.05, -7.65], [0.0, 4.037, -7.603], [-5.712, 1.348, -5.719], [-1.907, 1.347, -5.718], [-3.81, -0.004, -5.721], [0.001, 0.007, -5.702], [-3.81, 4.041, -3.81], [0.0, 4.041, -3.81], [-1.905, 2.694, -3.81], [-5.715, 2.694, -3.81], [-1.905, 1.347, -1.905], [-5.715, 1.347, -1.905], [0.0, 0.0, -1.905], [-3.81, 0.0, -1.905], [0.0, 4.041, 0.0], [-3.81, 4.041, 0.0], [-5.715, 2.694, 0.0], [-1.905, 2.694, 0.0], [-5.715, 1.347, 1.905], [-1.905, 1.347, 1.905], [-3.81, 0.0, 1.905], [0.0, 0.0, 1.905], [-3.81, 4.041, 3.81], [0.0, 4.041, 3.81], [-1.905, 2.694, 3.81], [-5.715, 2.694, 3.81], [-1.904, 1.35, 5.729], [-5.714, 1.347, 5.727], [0.001, 0.001, 5.7], [-3.808, 0.001, 5.702], [-7.614, 4.042, 7.62], [-3.812, 4.036, 7.624], [-1.901, 2.695, 7.627], [-5.715, 2.685, 7.627], [-3.808, 5.431, 9.46], [-7.614, 5.443, 9.462], [-1.909, 1.359, 9.551], [-5.704, 1.372, 9.571], [-0.038, 4.04, 11.38], [-3.745, 4.169, 11.477], [-5.69, 2.708, 11.476], [-1.912, 2.589, 11.517], [-0.157, 5.364, 13.099], [-3.856, 2.734, 13.157], [-7.564, 2.639, 13.211], [-3.68, 5.452, 13.303], [-5.674, 1.31, 13.824], [-1.869, 1.43, 13.951], [-5.786, 4.314, 14.131], [-0.243, 3.971, 15.113], [-3.756, 3.978, 15.17], [-7.525, 1.041, 15.241], [-3.776, 1.578, 15.302], [-2.044, 5.213, 16.153], [-5.898, 2.81, 16.185], [-1.593, 2.502, 16.49], [-5.404, 5.442, 16.496], [-3.77, 3.444, 17.399], [-7.593, 4.479, 17.365], [-3.493, 1.107, 17.559], [-7.3, 1.426, 17.525], [-5.658, 4.083, 18.511], [-1.829, 3.855, 18.532], [-1.53, 0.802, 18.721], [-5.356, 1.741, 18.719], [-3.749, 5.093, 19.574], [-7.556, 2.818, 19.569], [-3.17, 2.403, 19.907], [-6.975, 5.518, 19.918], [-5.39, 3.467, 20.763], [-1.57, 4.458, 20.778], [-5.059, 1.136, 20.981], [-1.252, 1.401, 20.978], [-7.244, 4.122, 21.936], [-3.447, 3.808, 21.921], [-3.113, 0.742, 22.123], [-6.922, 1.8, 22.115], [-5.344, 5.124, 23.012], [-1.529, 2.81, 22.963], [-4.734, 2.43, 23.389], [-0.916, 5.505, 23.39]]}, "structure_relaxed_in_r2scan": {"lattice_angstrom": [[0.0, 5.388, 0.0], [-7.62, 0.0, 0.0], [2.25, -0.048, 40.924]], "species": ["Ni", "Ni", "Ge", "Ge", "Ge", "Ge", "Ni", "Ni", "Ni", "Ni", "Ni", "S", "S", "Zn", "S", "Zn", "Zn", "S", "S", "S", "Zn", "Zn", "Zn", "Zn", "S", "S", "S", "S", "Zn", "Zn", "S", "S", "Zn", "Zn", "S", "S", "Zn", "Zn", "S", "S", "Zn", "Zn", "S", "S", "Zn", "Zn", "S", "S", "Zn", "Zn", "S", "S", "Zn", "Zn", "S", "S", "Zn", "Zn", "Zn", "Zn", "S", "S", "S", "S", "Zn", "Zn", "Ni", "Ni", "Ni", "Ni", "Ge", "Ge", "Ni", "Ge", "Ge", "Ni", "Ni", "Ni", "Ni", "Ni", "Ni", "Ni", "Ni", "Ge", "Ge", "Ge", "Ge", "Ni", "Ni", "Ni", "Ni", "Ni", "Ni", "Ni", "Ni", "Ge", "Ge", "Ge", "Ge", "Ni", "Ni", "Ni", "Ni", "Ni", "Ni"], "cartesian_positions_angstrom": [[-5.418, 4.465, -16.775], [-1.704, 3.567, -16.736], [-1.276, 1.311, -16.583], [-5.006, 1.386, -16.588], [-7.359, 3.903, -15.531], [-3.568, 4.13, -15.376], [-6.93, 0.863, -15.436], [-3.129, 1.762, -15.201], [-5.444, 2.854, -14.828], [-1.59, 5.197, -14.836], [-3.78, 5.511, -13.396], [-5.657, 1.339, -13.277], [-1.986, 1.34, -13.291], [-7.545, 5.413, -13.118], [-3.818, 4.132, -11.559], [-5.658, 2.736, -11.405], [-1.973, 2.769, -11.382], [0.006, 4.007, -11.345], [-5.697, 1.353, -9.514], [-1.912, 1.357, -9.526], [-3.807, 5.371, -9.591], [-7.612, 5.42, -9.487], [-5.704, 2.7, -7.619], [-1.91, 2.699, -7.62], [-3.806, 4.051, -7.642], [0.001, 4.041, -7.602], [-5.711, 1.349, -5.71], [-1.907, 1.349, -5.712], [-3.809, -0.002, -5.73], [0.001, 0.008, -5.712], [-3.81, 4.041, -3.81], [0.0, 4.041, -3.81], [-1.905, 2.694, -3.81], [-5.715, 2.694, -3.81], [-1.905, 1.347, -1.905], [-5.715, 1.347, -1.905], [0.0, 0.0, -1.905], [-3.81, 0.0, -1.905], [0.0, 4.041, 0.0], [-3.81, 4.041, 0.0], [-5.715, 2.694, 0.0], [-1.905, 2.694, 0.0], [-5.715, 1.347, 1.905], [-1.905, 1.347, 1.905], [-3.81, 0.0, 1.905], [0.0, 0.0, 1.905], [-3.81, 4.041, 3.81], [0.0, 4.041, 3.81], [-1.905, 2.694, 3.81], [-5.715, 2.694, 3.81], [-1.903, 1.354, 5.731], [-5.712, 1.351, 5.728], [0.001, 0.004, 5.711], [-3.807, 0.003, 5.714], [-7.611, 4.049, 7.624], [-3.81, 4.042, 7.63], [-1.898, 2.704, 7.645], [-5.713, 2.691, 7.644], [-3.808, 5.422, 9.494], [-7.609, 5.442, 9.49], [-1.906, 1.359, 9.554], [-5.7, 1.38, 9.579], [-0.041, 4.064, 11.41], [-3.725, 4.179, 11.511], [-5.7, 2.732, 11.512], [-1.895, 2.588, 11.544], [-0.13, 5.354, 13.129], [-3.838, 2.694, 13.128], [-7.565, 2.606, 13.212], [-3.687, 5.433, 13.32], [-5.677, 1.262, 13.856], [-1.875, 1.407, 13.936], [-5.766, 4.202, 14.022], [-0.214, 3.972, 15.112], [-3.763, 3.96, 15.158], [-7.558, 1.044, 15.26], [-3.768, 1.589, 15.308], [-2.062, 5.21, 16.125], [-5.916, 2.807, 16.172], [-1.577, 2.511, 16.498], [-5.405, 5.447, 16.449], [-3.768, 3.458, 17.388], [-7.598, 4.48, 17.357], [-3.494, 1.102, 17.552], [-7.288, 1.423, 17.535], [-5.667, 4.094, 18.48], [-1.84, 3.865, 18.518], [-1.53, 0.803, 18.709], [-5.345, 1.759, 18.706], [-3.797, 5.106, 19.55], [-7.598, 2.82, 19.546], [-3.125, 2.411, 19.926], [-6.929, 5.522, 19.929], [-5.406, 3.475, 20.741], [-1.584, 4.469, 20.76], [-5.054, 1.162, 20.972], [-1.241, 1.385, 20.97], [-7.266, 4.109, 21.91], [-3.474, 3.839, 21.894], [-3.12, 0.754, 22.111], [-6.927, 1.802, 22.107], [-5.395, 5.126, 22.966], [-1.579, 2.817, 22.9], [-4.712, 2.423, 23.352], [-0.897, 5.516, 23.368]]}}, {"contact_face": "(100)", "contact_strains_percent": [6.1, -5.1], "area_angstrom2": 82.1, "formula": "Ge36Ni72S52Zn52", "electron_barrier_eV": 1.4, "hole_barrier_eV": 1.96, "interface_energy_J_per_m2": 1.38, "k_mesh": [4, 4, 1], "largest_force_eV_per_angstrom": 0.053, "relaxation_settled": true, "thickest_mixed_layer_angstrom": 0.0, "contact_atoms": 108, "contact_atoms_over_3.6_angstrom_from_the_semiconductors": 82, "structure_from_the_learned_potential": {"lattice_angstrom": [[7.62, 0.0, 0.0], [0.0, 10.776, 0.0], [2.363, -1.849, 41.043]], "species": ["Ge", "Ge", "Ge", "Ni", "Ni", "Ni", "Ni", "Ni", "Ni", "Ni", "Ni", "Ni", "Ni", "Ni", "Ni", "Ge", "Ge", "Ge", "Ni", "Ge", "Ge", "Ge", "Ni", "Ni", "Ni", "Ni", "Ni", "Zn", "S", "Zn", "S", "S", "Zn", "S", "Zn", "S", "S", "Zn", "S", "Zn", "S", "Zn", "Zn", "Zn", "Zn", "Zn", "Zn", "S", "S", "S", "S", "S", "S", "S", "S", "Zn", "Zn", "Zn", "Zn", "S", "S", "S", "S", "Zn", "Zn", "Zn", "Zn", "S", "S", "S", "S", "Zn", "Zn", "Zn", "Zn", "S", "S", "S", "S", "Zn", "Zn", "Zn", "Zn", "S", "S", "S", "S", "Zn", "Zn", "Zn", "Zn", "S", "S", "S", "S", "Zn", "Zn", "Zn", "Zn", "S", "S", "S", "S", "Zn", "Zn", "Zn", "Zn", "S", "S", "S", "S", "Zn", "Zn", "Zn", "Zn", "Zn", "Zn", "Zn", "S", "S", "Zn", "S", "S", "S", "Zn", "Zn", "S", "S", "Zn", "S", "Zn", "Ni", "Ni", "Ni", "Ni", "Ge", "Ni", "Ge", "Ge", "Ge", "Ni", "Ge", "Ge", "Ni", "Ni", "Ni", "Ni", "Ni", "Ni", "Ni", "Ni", "Ni", "Ni", "Ni", "Ni", "Ge", "Ge", "Ge", "Ge", "Ge", "Ge", "Ni", "Ni", "Ni", "Ni", "Ni", "Ni", "Ni", "Ni", "Ni", "Ni", "Ni", "Ni", "Ge", "Ge", "Ge", "Ge", "Ge", "Ge", "Ni", "Ni", "Ni", "Ni", "Ni", "Ni", "Ni", "Ni", "Ni", "Ni", "Ni", "Ni", "Ge", "Ge", "Ge", "Ge", "Ge", "Ge", "Ni", "Ni", "Ni", "Ni", "Ni", "Ni", "Ni", "Ni", "Ni", "Ni", "Ni", "Ni", "Ge", "Ge", "Ge"], "cartesian_positions_angstrom": [[7.201, 0.537, -16.454], [7.236, 7.674, -16.398], [7.225, 4.11, -16.288], [2.152, 4.12, -16.377], [2.053, 0.534, -16.33], [2.116, 7.702, -16.322], [4.729, 0.559, -15.765], [4.764, 7.673, -15.7], [4.829, 4.101, -15.647], [0.643, 5.914, -15.162], [0.448, 9.552, -15.142], [0.365, 2.202, -14.997], [3.006, 9.532, -14.798], [3.091, 2.242, -14.683], [3.114, 5.966, -14.617], [5.625, 9.584, -14.405], [5.574, 2.173, -14.077], [1.752, 4.086, -14.034], [6.828, 7.632, -13.989], [1.678, 7.716, -13.904], [1.745, 0.523, -13.87], [5.293, 5.974, -13.72], [6.912, 4.221, -13.78], [4.117, 4.019, -13.32], [4.196, 0.324, -13.263], [7.078, 0.399, -13.254], [4.111, 8.011, -13.242], [5.885, 8.118, -11.535], [3.931, 9.637, -11.541], [5.688, 2.375, -11.48], [7.505, 3.933, -11.498], [7.58, 9.712, -11.486], [1.921, 8.392, -11.452], [3.826, 3.854, -11.171], [1.814, 2.837, -11.054], [1.885, 6.823, -9.688], [5.74, 6.792, -9.618], [7.603, 5.401, -9.659], [1.894, 1.255, -9.426], [3.814, 5.49, -9.546], [5.715, 1.313, -9.426], [3.846, 10.759, -9.44], [7.578, 10.74, -9.435], [1.89, 8.028, -7.66], [5.726, 8.045, -7.631], [1.916, 2.724, -7.586], [5.709, 2.764, -7.608], [0.018, 4.09, -7.691], [3.798, 4.108, -7.63], [3.804, 9.368, -7.607], [0.002, 9.383, -7.576], [5.719, 6.727, -5.719], [5.712, 1.365, -5.731], [1.899, 6.733, -5.726], [1.909, 1.349, -5.714], [-0.004, 0.009, -5.703], [0.003, 5.379, -5.726], [3.815, -0.004, -5.716], [3.806, 5.398, -5.695], [0.0, 9.429, -3.81], [0.0, 4.041, -3.81], [3.81, 9.429, -3.81], [3.81, 4.041, -3.81], [1.905, 2.694, -3.81], [1.905, 8.082, -3.81], [5.715, 2.694, -3.81], [5.715, 8.082, -3.81], [1.905, 1.347, -1.905], [1.905, 6.735, -1.905], [5.715, 1.347, -1.905], [5.715, 6.735, -1.905], [3.81, 5.388, -1.905], [3.81, 0.0, -1.905], [7.62, 5.388, -1.905], [7.62, 0.0, -1.905], [3.81, 4.041, 0.0], [3.81, 9.429, 0.0], [0.0, 4.041, 0.0], [0.0, 9.429, 0.0], [5.715, 8.082, 0.0], [5.715, 2.694, 0.0], [1.905, 8.082, 0.0], [1.905, 2.694, 0.0], [5.715, 6.735, 1.905], [5.715, 1.347, 1.905], [1.905, 6.735, 1.905], [1.905, 1.347, 1.905], [0.0, 0.0, 1.905], [0.0, 5.388, 1.905], [3.81, 0.0, 1.905], [3.81, 5.388, 1.905], [0.0, 9.429, 3.81], [0.0, 4.041, 3.81], [3.81, 9.429, 3.81], [3.81, 4.041, 3.81], [1.905, 2.694, 3.81], [1.905, 8.082, 3.81], [5.715, 2.694, 3.81], [5.715, 8.082, 3.81], [1.913, 1.363, 5.732], [1.904, 6.724, 5.718], [5.715, 1.344, 5.71], [5.725, 6.732, 5.727], [3.818, 5.397, 5.698], [3.808, -0.008, 5.72], [0.001, 5.376, 5.729], [0.01, 0.007, 5.706], [7.627, 9.383, 7.579], [3.824, 9.368, 7.611], [3.831, 4.101, 7.629], [7.61, 4.081, 7.69], [1.921, 2.754, 7.615], [5.711, 2.713, 7.584], [1.902, 8.044, 7.629], [5.737, 8.028, 7.662], [0.057, 10.73, 9.447], [3.784, 10.749, 9.458], [3.816, 5.488, 9.541], [1.918, 1.31, 9.442], [5.739, 1.243, 9.423], [0.027, 5.394, 9.655], [1.889, 6.784, 9.61], [5.746, 6.815, 9.683], [3.819, 3.857, 11.167], [5.827, 2.845, 11.021], [5.717, 8.372, 11.456], [0.056, 9.688, 11.491], [0.125, 3.934, 11.499], [1.951, 2.399, 11.483], [3.703, 9.608, 11.545], [1.748, 8.088, 11.54], [3.517, 7.974, 13.243], [0.549, 0.351, 13.271], [3.441, 0.278, 13.278], [3.515, 3.968, 13.316], [2.346, 5.93, 13.719], [0.722, 4.182, 13.788], [5.884, 0.476, 13.889], [5.956, 7.668, 13.906], [5.878, 4.036, 14.046], [0.803, 7.58, 13.991], [2.058, 2.126, 14.077], [2.002, 9.535, 14.41], [4.519, 5.919, 14.617], [4.537, 2.196, 14.697], [4.628, 9.48, 14.803], [7.268, 2.161, 15.004], [7.185, 9.498, 15.15], [6.984, 5.867, 15.169], [2.802, 4.057, 15.644], [2.867, 7.624, 15.703], [2.903, 0.508, 15.772], [5.519, 7.651, 16.332], [5.576, 0.482, 16.344], [5.48, 4.071, 16.388], [0.408, 4.067, 16.296], [0.403, 7.622, 16.402], [0.429, 0.485, 16.456], [4.056, 5.862, 16.894], [4.15, 9.454, 17.044], [4.116, 2.267, 16.982], [1.688, 5.836, 17.208], [1.729, 9.443, 17.145], [1.716, 2.293, 17.19], [6.717, 5.857, 17.682], [6.744, 9.439, 17.674], [6.768, 2.293, 17.62], [3.323, 7.635, 18.319], [3.306, 0.478, 18.336], [3.33, 4.08, 18.302], [0.679, 7.652, 18.789], [0.68, 0.473, 18.834], [0.66, 4.066, 18.757], [5.828, 7.647, 18.964], [5.839, 0.486, 18.931], [5.822, 4.061, 18.955], [2.025, 5.85, 19.546], [2.035, 9.442, 19.528], [2.021, 2.286, 19.536], [4.483, 5.857, 19.744], [4.487, 9.457, 19.728], [4.47, 2.266, 19.728], [7.138, 5.856, 20.199], [7.131, 9.439, 20.194], [7.108, 2.283, 20.173], [2.886, 7.651, 20.855], [2.871, 0.484, 20.868], [2.88, 4.056, 20.859], [5.515, 7.664, 21.343], [5.532, 0.473, 21.298], [5.524, 4.055, 21.319], [0.351, 7.646, 21.53], [0.358, 0.493, 21.497], [0.359, 4.05, 21.511], [4.182, 5.848, 22.104], [4.16, 9.475, 22.105], [4.178, 2.256, 22.096], [1.709, 5.855, 22.254], [1.699, 9.451, 22.216], [1.722, 2.271, 22.296], [6.688, 5.836, 22.736], [6.69, 9.468, 22.714], [6.672, 2.27, 22.744], [3.26, 7.646, 23.376], [3.228, 0.493, 23.427], [3.283, 4.056, 23.373], [0.651, 7.643, 23.91], [0.659, 0.493, 23.844], [0.694, 4.038, 23.849], [5.848, 7.659, 24.003], [5.878, 0.467, 24.074], [5.942, 4.058, 24.148]]}, "structure_relaxed_in_r2scan": {"lattice_angstrom": [[7.62, 0.0, 0.0], [0.0, 10.776, 0.0], [2.392, -1.831, 41.005]], "species": ["Ge", "Ge", "Ge", "Ni", "Ni", "Ni", "Ni", "Ni", "Ni", "Ni", "Ni", "Ni", "Ni", "Ni", "Ni", "Ge", "Ge", "Ge", "Ni", "Ge", "Ge", "Ge", "Ni", "Ni", "Ni", "Ni", "Ni", "Zn", "S", "Zn", "S", "S", "Zn", "S", "Zn", "S", "S", "Zn", "S", "Zn", "S", "Zn", "Zn", "Zn", "Zn", "Zn", "Zn", "S", "S", "S", "S", "S", "S", "S", "S", "Zn", "Zn", "Zn", "Zn", "S", "S", "S", "S", "Zn", "Zn", "Zn", "Zn", "S", "S", "S", "S", "Zn", "Zn", "Zn", "Zn", "S", "S", "S", "S", "Zn", "Zn", "Zn", "Zn", "S", "S", "S", "S", "Zn", "Zn", "Zn", "Zn", "S", "S", "S", "S", "Zn", "Zn", "Zn", "Zn", "S", "S", "S", "S", "Zn", "Zn", "Zn", "Zn", "S", "S", "S", "S", "Zn", "Zn", "Zn", "Zn", "Zn", "Zn", "Zn", "S", "S", "Zn", "S", "S", "S", "Zn", "Zn", "S", "S", "Zn", "S", "Zn", "Ni", "Ni", "Ni", "Ni", "Ge", "Ni", "Ge", "Ge", "Ge", "Ni", "Ge", "Ge", "Ni", "Ni", "Ni", "Ni", "Ni", "Ni", "Ni", "Ni", "Ni", "Ni", "Ni", "Ni", "Ge", "Ge", "Ge", "Ge", "Ge", "Ge", "Ni", "Ni", "Ni", "Ni", "Ni", "Ni", "Ni", "Ni", "Ni", "Ni", "Ni", "Ni", "Ge", "Ge", "Ge", "Ge", "Ge", "Ge", "Ni", "Ni", "Ni", "Ni", "Ni", "Ni", "Ni", "Ni", "Ni", "Ni", "Ni", "Ni", "Ge", "Ge", "Ge", "Ge", "Ge", "Ge", "Ni", "Ni", "Ni", "Ni", "Ni", "Ni", "Ni", "Ni", "Ni", "Ni", "Ni", "Ni", "Ge", "Ge", "Ge"], "cartesian_positions_angstrom": [[7.204, 0.518, -16.467], [7.243, 7.666, -16.401], [7.229, 4.095, -16.302], [2.177, 4.091, -16.359], [2.045, 0.516, -16.316], [2.124, 7.694, -16.334], [4.745, 0.524, -15.77], [4.778, 7.692, -15.71], [4.855, 4.093, -15.62], [0.619, 5.894, -15.175], [0.426, 9.54, -15.111], [0.335, 2.195, -15.008], [2.989, 9.515, -14.786], [3.079, 2.226, -14.681], [3.092, 5.985, -14.622], [5.622, 9.577, -14.354], [5.544, 2.168, -14.067], [1.754, 4.092, -14.029], [6.802, 7.595, -14.004], [1.653, 7.698, -13.906], [1.73, 0.524, -13.866], [5.272, 5.932, -13.733], [6.906, 4.196, -13.794], [4.045, 4.021, -13.298], [4.141, 0.32, -13.262], [7.072, 0.43, -13.226], [4.098, 7.982, -13.253], [5.9, 8.134, -11.587], [3.918, 9.649, -11.547], [5.736, 2.365, -11.471], [7.541, 3.922, -11.486], [7.595, 9.743, -11.473], [1.924, 8.389, -11.474], [3.88, 3.844, -11.139], [1.86, 2.838, -11.046], [1.892, 6.827, -9.682], [5.754, 6.816, -9.628], [7.609, 5.407, -9.664], [1.908, 1.262, -9.411], [3.832, 5.515, -9.556], [5.726, 1.301, -9.411], [3.852, 10.751, -9.449], [7.596, 10.739, -9.419], [1.898, 8.03, -7.661], [5.733, 8.05, -7.637], [1.922, 2.734, -7.589], [5.71, 2.772, -7.616], [0.019, 4.093, -7.683], [3.805, 4.117, -7.628], [3.81, 9.369, -7.601], [0.01, 9.382, -7.561], [5.72, 6.726, -5.714], [5.714, 1.368, -5.727], [1.903, 6.732, -5.72], [1.911, 1.352, -5.711], [-0.003, 0.014, -5.704], [0.005, 5.382, -5.73], [3.818, -0.002, -5.722], [3.809, 5.399, -5.699], [0.0, 9.429, -3.81], [0.0, 4.041, -3.81], [3.81, 9.429, -3.81], [3.81, 4.041, -3.81], [1.905, 2.694, -3.81], [1.905, 8.082, -3.81], [5.715, 2.694, -3.81], [5.715, 8.082, -3.81], [1.905, 1.347, -1.905], [1.905, 6.735, -1.905], [5.715, 1.347, -1.905], [5.715, 6.735, -1.905], [3.81, 5.388, -1.905], [3.81, 0.0, -1.905], [7.62, 5.388, -1.905], [7.62, 0.0, -1.905], [3.81, 4.041, 0.0], [3.81, 9.429, 0.0], [0.0, 4.041, 0.0], [0.0, 9.429, 0.0], [5.715, 8.082, 0.0], [5.715, 2.694, 0.0], [1.905, 8.082, 0.0], [1.905, 2.694, 0.0], [5.715, 6.735, 1.905], [5.715, 1.347, 1.905], [1.905, 6.735, 1.905], [1.905, 1.347, 1.905], [0.0, 0.0, 1.905], [0.0, 5.388, 1.905], [3.81, 0.0, 1.905], [3.81, 5.388, 1.905], [0.0, 9.429, 3.81], [0.0, 4.041, 3.81], [3.81, 9.429, 3.81], [3.81, 4.041, 3.81], [1.905, 2.694, 3.81], [1.905, 8.082, 3.81], [5.715, 2.694, 3.81], [5.715, 8.082, 3.81], [1.909, 1.367, 5.731], [1.903, 6.726, 5.717], [5.712, 1.35, 5.711], [5.72, 6.732, 5.723], [3.815, 5.397, 5.702], [3.804, -0.004, 5.726], [-0.001, 5.379, 5.733], [0.007, 0.012, 5.708], [7.618, 9.386, 7.569], [3.815, 9.371, 7.608], [3.821, 4.112, 7.633], [7.608, 4.087, 7.686], [1.916, 2.764, 7.627], [5.704, 2.727, 7.592], [1.894, 8.05, 7.639], [5.729, 8.033, 7.664], [0.036, 10.734, 9.438], [3.773, 10.742, 9.468], [3.798, 5.517, 9.554], [1.904, 1.302, 9.434], [5.72, 1.253, 9.417], [0.018, 5.404, 9.664], [1.874, 6.811, 9.629], [5.737, 6.825, 9.681], [3.761, 3.855, 11.148], [5.774, 2.841, 11.034], [5.705, 8.37, 11.489], [0.034, 9.725, 11.488], [0.083, 3.926, 11.495], [1.901, 2.4, 11.48], [3.71, 9.626, 11.56], [1.727, 8.112, 11.601], [3.522, 7.944, 13.272], [0.547, 0.392, 13.254], [3.486, 0.28, 13.286], [3.578, 3.974, 13.311], [2.358, 5.891, 13.754], [0.722, 4.157, 13.815], [5.891, 0.485, 13.891], [5.973, 7.658, 13.917], [5.87, 4.045, 14.056], [0.824, 7.553, 14.02], [2.08, 2.126, 14.079], [2.0, 9.538, 14.371], [4.535, 5.944, 14.639], [4.541, 2.186, 14.71], [4.637, 9.472, 14.806], [7.287, 2.155, 15.031], [7.2, 9.498, 15.131], [7.005, 5.854, 15.195], [2.765, 4.05, 15.638], [2.844, 7.655, 15.734], [2.877, 0.48, 15.791], [5.501, 7.655, 16.349], [5.572, 0.474, 16.339], [5.438, 4.055, 16.386], [0.389, 4.058, 16.326], [0.382, 7.627, 16.42], [0.414, 0.475, 16.488], [4.039, 5.862, 16.887], [4.134, 9.459, 17.037], [4.1, 2.245, 16.977], [1.665, 5.837, 17.19], [1.7, 9.435, 17.174], [1.7, 2.289, 17.187], [6.674, 5.846, 17.692], [6.729, 9.436, 17.672], [6.744, 2.288, 17.628], [3.353, 7.634, 18.312], [3.323, 0.475, 18.338], [3.354, 4.069, 18.276], [0.691, 7.642, 18.798], [0.697, 0.472, 18.851], [0.672, 4.066, 18.77], [5.849, 7.647, 18.981], [5.856, 0.48, 18.943], [5.837, 4.054, 18.975], [2.036, 5.846, 19.52], [2.044, 9.437, 19.525], [2.03, 2.285, 19.522], [4.502, 5.851, 19.716], [4.508, 9.451, 19.704], [4.49, 2.265, 19.704], [7.142, 5.846, 20.208], [7.148, 9.438, 20.194], [7.123, 2.284, 20.179], [2.878, 7.64, 20.833], [2.858, 0.482, 20.85], [2.866, 4.057, 20.826], [5.496, 7.66, 21.345], [5.512, 0.472, 21.294], [5.506, 4.052, 21.33], [0.34, 7.639, 21.515], [0.35, 0.495, 21.495], [0.352, 4.048, 21.516], [4.163, 5.85, 22.065], [4.146, 9.474, 22.07], [4.164, 2.248, 22.055], [1.701, 5.851, 22.229], [1.681, 9.445, 22.178], [1.714, 2.274, 22.263], [6.661, 5.839, 22.727], [6.672, 9.471, 22.692], [6.654, 2.264, 22.744], [3.28, 7.651, 23.355], [3.258, 0.491, 23.401], [3.339, 4.044, 23.339], [0.689, 7.643, 23.865], [0.686, 0.497, 23.832], [0.727, 4.046, 23.841], [5.875, 7.672, 23.988], [5.906, 0.455, 24.059], [5.971, 4.062, 24.134]]}}, {"contact_face": "(001)", "contact_strains_percent": [5.7, 0.6], "area_angstrom2": 61.6, "formula": "Ge18Ni40S42Zn40", "electron_barrier_eV": 1.39, "hole_barrier_eV": 1.97, "interface_energy_J_per_m2": 1.43, "rough_electron_barriers_at_the_semiconductors_upper_and_lower_faces_from_the_field_in_its_middle_eV": [1.62, 1.15], "k_mesh": [4, 4, 1], "largest_force_eV_per_angstrom": 0.043, "relaxation_settled": true, "thickest_mixed_layer_angstrom": 0.0, "contact_atoms": 58, "contact_atoms_over_3.6_angstrom_from_the_semiconductors": 33, "structure_from_the_learned_potential": {"lattice_angstrom": [[3.81, 5.388, 0.0], [-7.62, 5.388, 0.0], [3.888, -0.422, 37.66]], "species": ["Ge", "Ge", "Ge", "Ni", "Ni", "Ni", "Ni", "Ni", "Ni", "Ge", "Ge", "Ge", "Ni", "Ni", "Ni", "Ni", "Ni", "Zn", "S", "S", "S", "S", "Zn", "Zn", "S", "Zn", "Zn", "Zn", "Zn", "S", "S", "S", "S", "S", "S", "Zn", "Zn", "Zn", "S", "S", "S", "Zn", "Zn", "Zn", "S", "S", "S", "Zn", "Zn", "Zn", "S", "S", "S", "Zn", "Zn", "Zn", "S", "S", "S", "Zn", "Zn", "Zn", "S", "S", "S", "Zn", "Zn", "Zn", "S", "S", "S", "Zn", "Zn", "Zn", "S", "S", "S", "Zn", "Zn", "Zn", "Zn", "S", "Zn", "Zn", "S", "S", "Zn", "S", "S", "Zn", "S", "Zn", "S", "Zn", "S", "Zn", "S", "Zn", "S", "Ni", "Ni", "Ni", "Ni", "Ni", "Ge", "Ge", "Ge", "Ni", "Ni", "Ni", "Ni", "Ni", "Ni", "Ge", "Ge", "Ge", "Ni", "Ni", "Ni", "Ni", "Ni", "Ni", "Ge", "Ge", "Ge", "Ni", "Ni", "Ni", "Ni", "Ni", "Ni", "Ge", "Ge", "Ge", "Ni", "Ni", "Ni", "Ni", "Ni", "Ni"], "cartesian_positions_angstrom": [[-3.133, 9.171, -14.791], [-1.776, 5.617, -14.72], [-0.389, 2.067, -14.638], [1.223, 6.709, -14.333], [-3.955, 4.767, -14.356], [-5.282, 8.384, -14.264], [-3.087, 7.146, -13.595], [-1.758, 3.643, -13.47], [-0.042, 0.181, -13.24], [-5.271, 6.305, -13.078], [1.548, 4.813, -12.959], [-0.089, 8.108, -12.996], [-1.927, 9.424, -12.793], [-0.587, 5.781, -12.693], [0.465, 2.781, -12.582], [-2.013, 1.683, -11.889], [-4.852, 8.009, -11.664], [-2.251, 7.388, -11.43], [-1.019, 3.866, -11.392], [-3.5, 9.692, -11.338], [-5.605, 7.025, -9.686], [1.831, 6.538, -9.674], [-0.063, 5.204, -9.57], [-7.477, 5.618, -9.453], [-1.86, 6.707, -9.327], [-3.889, 5.738, -9.031], [-1.934, 2.548, -7.786], [-5.66, 8.182, -7.651], [-1.929, 8.166, -7.513], [-3.766, 9.551, -7.613], [-0.052, 3.94, -7.636], [-3.79, 4.013, -7.597], [-1.897, 6.726, -5.698], [-5.684, 6.776, -5.758], [-1.939, 1.348, -5.756], [-3.804, 5.399, -5.673], [-7.616, 5.444, -5.672], [-0.006, 5.345, -5.737], [-3.81, 4.041, -3.81], [-3.81, 9.429, -3.81], [0.0, 4.041, -3.81], [-1.905, 8.082, -3.81], [-5.715, 8.082, -3.81], [-1.905, 2.694, -3.81], [-1.905, 6.735, -1.905], [-5.715, 6.735, -1.905], [-1.905, 1.347, -1.905], [-3.81, 5.388, -1.905], [-3.81, 10.776, -1.905], [0.0, 5.388, -1.905], [-3.81, 4.041, 0.0], [-3.81, 9.429, 0.0], [0.0, 4.041, 0.0], [-1.905, 8.082, 0.0], [-5.715, 8.082, 0.0], [-1.905, 2.694, 0.0], [-1.905, 6.735, 1.905], [-5.715, 6.735, 1.905], [-1.905, 1.347, 1.905], [-3.81, 5.388, 1.905], [-7.62, 5.388, 1.905], [0.0, 5.388, 1.905], [-3.81, 4.041, 3.81], [-3.81, 9.429, 3.81], [0.0, 4.041, 3.81], [-1.905, 8.082, 3.81], [-5.715, 8.082, 3.81], [-1.905, 2.694, 3.81], [-1.91, 6.741, 5.73], [-5.714, 6.724, 5.692], [-1.912, 1.343, 5.708], [-3.807, 5.38, 5.73], [-7.624, 5.392, 5.71], [-0.01, 5.388, 5.721], [-3.813, 9.431, 7.611], [-0.015, 4.041, 7.63], [-3.812, 4.032, 7.648], [-5.719, 8.091, 7.57], [-1.91, 2.679, 7.618], [-1.916, 8.075, 7.653], [-3.799, 10.777, 9.52], [-5.7, 6.719, 9.442], [-0.044, 5.41, 9.536], [-3.812, 5.36, 9.574], [1.885, 6.711, 9.516], [-1.933, 6.752, 9.59], [-5.714, 8.178, 11.219], [-0.05, 3.989, 11.385], [-3.767, 9.428, 11.425], [-1.951, 2.674, 11.412], [-3.83, 4.072, 11.548], [-1.881, 8.055, 11.55], [-5.796, 7.023, 13.176], [-3.75, 10.822, 13.308], [1.84, 6.611, 13.234], [-4.0, 5.517, 13.388], [-1.637, 6.461, 13.372], [-0.107, 4.437, 13.663], [-2.094, 9.702, 14.761], [0.13, 6.7, 14.74], [1.334, 2.82, 14.974], [-1.16, 1.883, 15.222], [-2.433, 5.824, 15.338], [-3.896, 9.274, 15.832], [-2.868, 3.484, 15.785], [1.739, 5.057, 15.922], [-4.344, 7.02, 15.968], [-0.478, 4.266, 16.126], [-1.363, 8.152, 16.238], [-6.44, 6.016, 16.263], [-4.089, 5.006, 17.205], [0.852, 6.873, 17.138], [1.927, 3.073, 17.336], [-0.23, 2.241, 17.344], [-1.346, 6.062, 17.467], [-2.499, 9.601, 17.749], [2.968, 5.407, 18.103], [-2.004, 3.756, 18.181], [-3.318, 7.356, 18.207], [0.425, 4.689, 18.722], [-0.744, 8.224, 18.84], [-5.83, 6.355, 18.851], [-5.198, 8.691, 19.526], [1.261, 6.885, 19.408], [-3.858, 5.115, 19.511], [-0.305, 2.3, 19.714], [-1.652, 5.915, 19.788], [-2.971, 9.454, 19.971], [2.478, 5.349, 20.671], [-2.621, 3.492, 20.617], [-3.908, 7.116, 20.722], [-0.424, 4.281, 20.985], [-1.679, 7.886, 21.087], [-6.76, 6.122, 21.079], [1.553, 3.005, 21.725], [0.268, 6.526, 21.603], [-4.753, 4.791, 21.786], [-0.991, 2.112, 22.319], [-2.217, 5.605, 22.284], [-3.449, 9.329, 22.49]]}, "structure_relaxed_in_r2scan": {"lattice_angstrom": [[3.81, 5.388, 0.0], [-7.62, 5.388, 0.0], [3.871, -0.416, 37.646]], "species": ["Ge", "Ge", "Ge", "Ni", "Ni", "Ni", "Ni", "Ni", "Ni", "Ge", "Ge", "Ge", "Ni", "Ni", "Ni", "Ni", "Ni", "Zn", "S", "S", "S", "S", "Zn", "Zn", "S", "Zn", "Zn", "Zn", "Zn", "S", "S", "S", "S", "S", "S", "Zn", "Zn", "Zn", "S", "S", "S", "Zn", "Zn", "Zn", "S", "S", "S", "Zn", "Zn", "Zn", "S", "S", "S", "Zn", "Zn", "Zn", "S", "S", "S", "Zn", "Zn", "Zn", "S", "S", "S", "Zn", "Zn", "Zn", "S", "S", "S", "Zn", "Zn", "Zn", "S", "S", "S", "Zn", "Zn", "Zn", "Zn", "S", "Zn", "Zn", "S", "S", "Zn", "S", "S", "Zn", "S", "Zn", "S", "Zn", "S", "Zn", "S", "Zn", "S", "Ni", "Ni", "Ni", "Ni", "Ni", "Ge", "Ge", "Ge", "Ni", "Ni", "Ni", "Ni", "Ni", "Ni", "Ge", "Ge", "Ge", "Ni", "Ni", "Ni", "Ni", "Ni", "Ni", "Ge", "Ge", "Ge", "Ni", "Ni", "Ni", "Ni", "Ni", "Ni", "Ge", "Ge", "Ge", "Ni", "Ni", "Ni", "Ni", "Ni", "Ni"], "cartesian_positions_angstrom": [[-3.134, 9.168, -14.784], [-1.822, 5.606, -14.716], [-0.384, 2.065, -14.647], [1.242, 6.701, -14.33], [-3.989, 4.76, -14.34], [-5.286, 8.388, -14.276], [-3.144, 7.134, -13.58], [-1.755, 3.642, -13.458], [-0.071, 0.158, -13.239], [-5.325, 6.294, -13.082], [1.509, 4.806, -12.969], [-0.058, 8.129, -12.972], [-1.958, 9.39, -12.786], [-0.614, 5.828, -12.735], [0.47, 2.738, -12.582], [-1.968, 1.713, -11.865], [-4.83, 7.988, -11.679], [-2.22, 7.376, -11.436], [-0.967, 3.901, -11.395], [-3.511, 9.687, -11.324], [-5.603, 7.024, -9.673], [1.832, 6.56, -9.662], [-0.05, 5.203, -9.572], [-7.479, 5.627, -9.462], [-1.869, 6.687, -9.323], [-3.899, 5.717, -9.048], [-1.919, 2.562, -7.778], [-5.655, 8.185, -7.651], [-1.932, 8.161, -7.525], [-3.76, 9.552, -7.61], [-0.041, 3.952, -7.614], [-3.792, 4.006, -7.593], [-1.899, 6.73, -5.694], [-5.682, 6.775, -5.749], [-1.932, 1.347, -5.749], [-3.804, 5.395, -5.68], [-7.612, 5.444, -5.677], [-0.004, 5.354, -5.738], [-3.81, 4.041, -3.81], [-3.81, 9.429, -3.81], [0.0, 4.041, -3.81], [-1.905, 8.082, -3.81], [-5.715, 8.082, -3.81], [-1.905, 2.694, -3.81], [-1.905, 6.735, -1.905], [-5.715, 6.735, -1.905], [-1.905, 1.347, -1.905], [-3.81, 5.388, -1.905], [-3.81, 10.776, -1.905], [0.0, 5.388, -1.905], [-3.81, 4.041, 0.0], [-3.81, 9.429, 0.0], [0.0, 4.041, 0.0], [-1.905, 8.082, 0.0], [-5.715, 8.082, 0.0], [-1.905, 2.694, 0.0], [-1.905, 6.735, 1.905], [-5.715, 6.735, 1.905], [-1.905, 1.347, 1.905], [-3.81, 5.388, 1.905], [-7.62, 5.388, 1.905], [0.0, 5.388, 1.905], [-3.81, 4.041, 3.81], [-3.81, 9.429, 3.81], [0.0, 4.041, 3.81], [-1.905, 8.082, 3.81], [-5.715, 8.082, 3.81], [-1.905, 2.694, 3.81], [-1.91, 6.742, 5.731], [-5.714, 6.728, 5.691], [-1.91, 1.345, 5.709], [-3.807, 5.378, 5.736], [-7.623, 5.391, 5.715], [-0.01, 5.388, 5.724], [-3.814, 9.436, 7.612], [-0.013, 4.044, 7.627], [-3.81, 4.031, 7.646], [-5.718, 8.096, 7.574], [-1.907, 2.681, 7.625], [-1.918, 8.078, 7.659], [-3.795, 10.783, 9.528], [-5.696, 6.721, 9.438], [-0.044, 5.418, 9.536], [-3.809, 5.36, 9.576], [1.887, 6.712, 9.517], [-1.932, 6.755, 9.588], [-5.703, 8.18, 11.22], [-0.046, 3.988, 11.368], [-3.762, 9.438, 11.425], [-1.952, 2.668, 11.428], [-3.831, 4.062, 11.534], [-1.89, 8.049, 11.57], [-5.787, 7.016, 13.161], [-3.743, 10.827, 13.337], [1.864, 6.628, 13.263], [-3.985, 5.514, 13.394], [-1.64, 6.457, 13.373], [-0.119, 4.396, 13.656], [-2.042, 9.705, 14.77], [0.123, 6.625, 14.764], [1.352, 2.84, 14.97], [-1.162, 1.902, 15.248], [-2.421, 5.832, 15.348], [-3.881, 9.302, 15.784], [-2.872, 3.48, 15.802], [1.738, 5.061, 15.973], [-4.336, 7.051, 15.957], [-0.482, 4.241, 16.096], [-1.383, 8.137, 16.241], [-6.432, 6.033, 16.242], [-4.099, 5.016, 17.166], [0.896, 6.902, 17.156], [1.953, 3.076, 17.328], [-0.202, 2.25, 17.384], [-1.297, 6.063, 17.459], [-2.506, 9.612, 17.732], [2.983, 5.41, 18.102], [-2.018, 3.781, 18.158], [-3.301, 7.346, 18.159], [0.434, 4.677, 18.734], [-0.753, 8.243, 18.866], [-5.843, 6.362, 18.888], [-5.197, 8.686, 19.515], [1.255, 6.897, 19.407], [-3.836, 5.117, 19.464], [-0.311, 2.294, 19.749], [-1.636, 5.914, 19.773], [-2.972, 9.461, 19.95], [2.436, 5.332, 20.662], [-2.625, 3.5, 20.622], [-3.936, 7.096, 20.696], [-0.419, 4.28, 20.989], [-1.718, 7.879, 21.072], [-6.788, 6.104, 21.089], [1.549, 2.984, 21.7], [0.251, 6.541, 21.573], [-4.756, 4.783, 21.726], [-1.01, 2.086, 22.372], [-2.239, 5.61, 22.276], [-3.482, 9.336, 22.464]]}}], "notes_on_the_results": {"notes": ["the search could add or remove atoms at the chemical potentials given, as if from a reservoir, and the interface energy includes what that gained; had the two crystals been their only source, with pure elements left over, the same cells would give 1.46 J/m², or less if those elements reacted in turn", "the calculated gap is 0.2 to 0.4 eV narrower than the measured one"]}, "run_times": ["structure search with the learned potential PET-MAD, 5 runs (105 to 212 atoms): 503 to 1,135 s each on 16 vCPUs (AMD EPYC).", "r²SCAN relaxation in our DFT code, 4 runs (105 to 212 atoms): 127 to 295 s each on 16 vCPUs (AMD EPYC).", "r²SCAN single point in our DFT code (116 atoms): 1,352 s on 16 vCPUs (Intel Xeon).", "r²SCAN single point in our DFT code, 2 runs (105 to 140 atoms): 262 to 366 s each on 16 vCPUs (Intel Xeon).", "r²SCAN single point in our DFT code (212 atoms): 320 s on 60 vCPUs (AMD EPYC)."]}